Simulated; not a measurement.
{"formula": "SrB5O7F3", "space_group": "Cmc2_1", "property": "band gap under pressure", "method": {"name": "r²SCAN, from cells of slightly less and more volume with the shape and atoms relaxed, at 0 K", "program": "dft", "known_error": "In our tests of r²SCAN on nine mostly stiff crystals without moments, the gap's dE/d ln V was on average 1.0 eV from the measured one and its dE/dP 7 meV per GPa, though a soft crystal's error per GPa can be many times that."}, "notes": ["The remaining notes are on the crystal's structure and ground state.", "The gap in r²SCAN is typically 20 to 30% too narrow, by our tests."], "caution": "The crystal's structure or ground state is in some doubt; see the notes after the results.", "values": {"gap_slope_with_pressure_meV_per_GPa": 134, "gap_slope_with_log_volume_eV": -4.69, "least_direct_gap_slope_with_log_volume_eV": -4.69, "hydrostatic_bulk_modulus_GPa": 34.9}, "structure": {"cell": {"a": 10.018, "b": 8.666, "c": 8.096}, "sites": [["Sr", "4a", 0, 0.2417, 0], ["B", "4a", 0, 0.1744, 0.3833], ["B", "8b", 0.1349, 0.3559, 0.5792], ["B", "8b", 0.2339, 0.2338, 0.3262], ["O", "4a", 0, 0.3082, 0.5037], ["O", "8b", 0.1145, 0.1765, 0.2761], ["O", "8b", 0.1493, 0.2881, 0.7417], ["O", "8b", 0.243, 0.3136, 0.471], ["F", "4a", 0, 0.0384, 0.481], ["F", "8b", 0.1316, 0.4806, 0.0928]], "relaxed_in": "r²SCAN", "starting_structure": "a calculated one from the Open Quantum Materials Database"}, "ground_state": {"method": "r²SCAN", "program": "dft", "energy_above_hull_meV_per_atom": 0, "band_gap_eV": 7.41, "magnetic_order": "none"}, "notes_on_the_results": {"notes": ["With 2% less and more volume (steps of 0.02 in ln V), and the shape and atoms relaxed, the pressure changes by +0.69 and −0.71 GPa, which is a bulk modulus of 34.9 GPa. Each 1% of volume changes a by 0.14%, b by 0.36% and c by 0.51%.", "The r²SCAN gap changes by +95 meV when squeezed and by −92 meV when stretched, so dE/d ln V is −4.69 eV and dE/dP is 134.4 meV per GPa.", "The gap stays direct, so the least direct gap has nearly the same slope.", "The remaining notes are on the crystal's structure and ground state.", "The crystal's relaxation moved far from the starting structure."]}, "run_times": {"this_property": ["r²SCAN relaxation in a fixed cell, 8 runs (32 atoms, 128 k-points): from 20 s (4 steps) to 61 s (7 steps) on 16 vCPUs, summing to 5.2 min.", "r²SCAN single point with band energies, 3 runs (32 atoms, 32 k-points, bands at 36 k-points): 12 to 23 s each on 16 vCPUs (AMD EPYC), summing to 50 s.", "Together these used 96 vCPU-minutes."]}}